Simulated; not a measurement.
{"formula": "Sr2NiSn6", "space_group": "P-3m1", "property": "relaxed structure and formation energy", "method": {"name": "r²SCAN", "program": "dft", "known_error": "On alloys and other crystals with few anions or none in our tests, it missed measured formation enthalpies by 0.05 eV per atom and volumes by 1.5% on average. Its competing phases and elements may have used any of our builds. Put on one zero, their energies agreed within 0.13 meV per atom in nine of ten, but about one magnetic run in fifty ended in another state."}, "notes": ["A learned potential took the relaxation's first steps, and DFT finished it. No distortion of lower symmetry was looked for, except any that an order of spins or orbitals brings, so the crystal may be unstable against one.", "The values with spin–orbit coupling rest on a further run, with no atom moved. All the others leave it out.", "The hull is built from a list of measured and predicted phases of these elements, in the same method. Most of those were relaxed by a learned potential and then loosely by DFT, which in a few left the potential's cell as it was.", "In our tests the cohesive energies of 22 transition metals missed by 0.4 eV per atom on average, and a compound carries its elements' errors in proportion.", "The states at the Fermi level are averaged over about 0.1 eV.", "The formation energy is relative to fcc Sr (ferromagnetic in r²SCAN, unlike the real metal; the moments lower that metal by about 8 meV per Sr atom), ferromagnetic fcc Ni and grey Sn.", "Our list of phases has no other structure of this formula, so none was compared.", "r²SCAN puts grey tin, the reference for Sn, about 0.1 eV per atom too far below white tin, the metal (against the real difference in Mehl et al., arXiv:2010.07168). So a metal's formation energy can be about 0.1 eV too high for each Sn atom, as our fit to measured intermetallics also finds, with a wide scatter. That changes its energy above the hull only where elemental Sn is a competing phase."], "values": {"formation_energy_eV_per_atom": -0.388, "energy_above_hull_meV_per_atom": 61, "cohesive_energy_eV_per_atom": 3.48, "band_gap_eV": 0.0, "states_at_fermi_level_per_eV_per_atom": 0.42, "unenhanced_sommerfeld_coefficient_mJ_per_K2_per_mol_of_atoms": 1.0, "density_g_per_cm3": 6.6, "volume_Å3_per_atom": 26.44, "magnetic_order": "none", "formation_energy_with_spin_orbit_eV_per_atom": -0.387, "band_gap_with_spin_orbit_eV": 0.0, "states_at_fermi_level_with_spin_orbit_per_eV_per_atom": 0.42, "dimensions_of_bonding": 3, "is_polar": false, "nearest_neighbours_Å": {"Ni–Sn": 2.63, "Sr–Sn": 3.45}, "neighbours": {"Sr": "12 Sn (3 at 3.45, 6 at 3.48 and 3 at 3.68 Å)", "Ni": "6 Sn at 2.63 Å [octahedron, angles 80 to 100°]", "Sn": "1 Ni at 2.63 Å, 6 Sn (2 at 3.07, 2 at 3.36 and 2 at 3.45 Å) and 4 Sr (1 at 3.45, 2 at 3.48 and 1 at 3.68 Å)"}, "lowest_mixture_of_other_formulas": [{"formula": "SrSn2", "space_group": "P6_3mc", "share_of_atoms": 0.667, "formation_energy_eV_per_atom": -0.604, "structure_is_by_analogy": true}, {"formula": "NiSn", "space_group": "P6_3/mmc", "share_of_atoms": 0.222, "formation_energy_eV_per_atom": -0.21}, {"formula": "Sn", "share_of_atoms": 0.111}], "energy_above_that_mixture_meV_per_atom": 61}, "structure": {"cell": {"a": 6.814, "c": 5.917}, "sites": [["Sr", "2d", "1/3", "2/3", 0.1772], ["Ni", "1a", 0, 0, 0], ["Sn", "6i", 0.1645, 0.8355, 0.7007]], "relaxed_in": "r²SCAN", "before_relaxation": {"source": "a calculated one from the Alexandria database", "space_group": "P-3m1", "cell": {"a": 6.856, "c": 5.982}, "sites": [["Sr", "2d", "1/3", "2/3", 0.1812], ["Ni", "1a", 0, 0, 0], ["Sn", "6i", 0.1655, 0.8345, 0.7021]]}}, "notes_on_the_results": {"notes": ["The relaxed crystal is itself among the listed phases, one from Alexandria.", "No lower state came from starting with parallel or opposed spins."]}, "run_times": {"relaxation_and_ground_state": ["The learned potential PET-OMat, first guess at the structure, which DFT may not use (9 atoms): 7 s on 4 vCPUs (Intel Xeon).", "r²SCAN single point, 7 runs (9 atoms): from 8 s (150 k-points, light settings) to 22 s (486 k-points) on 4 vCPUs (AMD EPYC), summing to 86 s.", "r²SCAN single point, 3 runs (18 atoms, spin-polarised, light settings): from 7 s (75 k-points) to 16 s (108 k-points) on 16 vCPUs (AMD EPYC), summing to 35 s.", "r²SCAN relaxation (9 atoms, 180 k-points, 5 steps): 9 s on 16 vCPUs (AMD EPYC).", "r²SCAN single point with band energies (9 atoms, 243 k-points, bands at 142 k-points): 10 s on 16 vCPUs (AMD EPYC).", "r²SCAN single point with density of states (9 atoms, 5×5×5 k-mesh, 10×10×10 k-mesh for the density of states): 11 s on 16 vCPUs (AMD EPYC).", "r²SCAN+SOC single point with density of states (9 atoms, 5×5×5 k-mesh, 10×10×10 k-mesh for the density of states): 27 s on 16 vCPUs (AMD EPYC).", "Together these used 31 vCPU-minutes."]}}